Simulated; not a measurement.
{"formula": "Ti3Ag2In3", "space_group": "Immm", "property": "Bader charges", "method": {"name": "r²SCAN, with Bader's analysis of the density", "program": "our DFT code", "known_error": "In our tests on over 100 crystals, our DFT code's and VASP's mean charges of an element differed by 0.01 e in the median, and by about 0.3 e at most, in perchlorates, where our DFT code's match a calculation with all the electrons."}, "notes": ["Sites are numbered by element in the order of the structure's list, and are given only where an element's atoms differ by 0.05 e or more.", "A Bader charge is not an oxidation state: in a salt it's usually smaller, and in an alloy it also counts how the atoms share the space.", "Our own script averages the atoms' charges, and gives any maximum of the density on a bond between two like atoms of a non-metal or metalloid to those atoms.", "Electrons between the atoms, as in an electride, count as an atom's unless the density has a maximum there.", "The remaining notes are on the crystal's structure and ground state.", "r²SCAN can give a metal moments that are too large, or that the real one lacks, and can choose the wrong order."], "structure": {"cell": {"a": 4.254, "b": 4.354, "c": 16.097}, "sites": [["Ti", "2a", 0, 0, 0], ["Ti", "4j", 0.5, 0, 0.1246], ["Ag", "4i", 0, 0, 0.2481], ["In", "2c", 0.5, 0.5, 0], ["In", "4j", 0.5, 0, 0.3678]], "relaxed_in": "r²SCAN", "starting_structure": "a calculated one from the Alexandria database"}, "values": {"mean_charges_e": {"Ti": 0.94, "Ag": -0.6, "In": -0.54}, "charges_of_unlike_sites_e": {"Ti1": 0.8, "Ti2": 1.01, "In1": -0.75, "In2": -0.43}, "mean_basin_volumes_Å3": {"Ti": 13.6, "Ag": 20.1, "In": 22.6}}, "ground_state": {"method": "r²SCAN", "program": "our DFT code", "energy_above_hull_meV_per_atom": 46, "magnetic_order": "antiferromagnetic"}, "run_times": {"this_property": ["Our DFT code, r²SCAN single point with Bader charges (16 atoms, 288 k-points, spin-polarised): 1.9 min on 16 vCPUs (AMD EPYC)."]}}